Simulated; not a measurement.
{"formula": "Ba3EuBr4F4", "space_group": "P4mm", "property": "magnetic ground state among collinear orders", "method": {"name": "r²SCAN+rVV10", "program": "dft", "known_error": "On compounds whose moments are Eu's in our tests, it told rightly whether a magnet has a net moment or is an antiferromagnet in 40 of 65, gave a net moment to 25 of the 51 antiferromagnets, and gave moments to all 6 that have no magnetic order. Its competing phases and elements may have used any of our builds. Put on one zero, their energies agreed within 0.13 meV per atom in nine of ten, but about one magnetic run in fifty ended in another state."}, "notes": ["The moments are spins alone, and a site's is that within a sphere whose radius is about 0.4 of its atom's shortest bond.", "r²SCAN can make the volume of a compound of divalent Eu 5% too small.", "r²SCAN puts europium's filled 4f states too high, so the real gap may be much wider than r²SCAN's."], "caution": "Some of these results are doubtful; see the notes after them.", "values": {"magnetic_order": "ferromagnetic", "kind_of_order_is_decided_in_this_method": false, "net_moment_μB_per_formula_unit": 7.0, "magnetisation_T": 0.28, "site_moments_μB": {"Eu": 6.8}, "list_of_orders": [{"order": "parallel spins", "energy_meV_per_magnetic_atom": 0}, {"order": "spins opposed in none of the Eu–Eu pairs at 4.42 Å, none at 6.25 Å and all at 14.71 Å", "energy_meV_per_magnetic_atom": 0.0}, {"order": "spins opposed in all of the Eu–Eu pairs at 4.42 Å, none at 6.25 Å and none at 14.71 Å", "energy_meV_per_magnetic_atom": 0.4}, {"order": "spins opposed in all of the Eu–Eu pairs at 4.42 Å, none at 6.25 Å and all at 14.71 Å", "energy_meV_per_magnetic_atom": 0.4}, {"order": "spins opposed in half of the Eu–Eu pairs at 4.42 Å, all at 6.25 Å and all at 14.71 Å", "energy_meV_per_magnetic_atom": 0.7}]}, "structure": {"cell": {"a": 4.42, "c": 14.713}, "sites": [["Ba", "1a", 0, 0, 0], ["Ba", "1a", 0, 0, 0.4862], ["Ba", "1b", 0.5, 0.5, 0.6841], ["Eu", "1b", 0.5, 0.5, 0.1842], ["Br", "1a", 0, 0, 0.2584], ["Br", "1a", 0, 0, 0.7667], ["Br", "1b", 0.5, 0.5, 0.4034], ["Br", "1b", 0.5, 0.5, 0.9187], ["F", "2c", 0.5, 0, 0.0978], ["F", "2c", 0.5, 0, 0.5855]], "relaxed_in": "r²SCAN+rVV10", "starting_structure": "a calculated one, made by putting other elements into a structure from the Materials Project or the Crystallography Open Database and relaxing it with the learned potential PET-OMat"}, "ground_state": {"method": "r²SCAN+rVV10", "program": "dft", "energy_above_hull_meV_per_atom": 12}, "notes_on_the_results": {"notes": ["By their coarse meshes of k-points, the list's energies can be several meV off.", "The lowest orders that were compared lie within 1 meV per magnetic atom of each other, so in this method the crystal would order only below about 10 K, if at all, unless other pairs of spins couple more strongly.", "The magnetic order is undecided, since the lowest states are too close to rank with confidence. One of them has opposed spins and no net moment, and the values are for another. The pairs that Br bridges at over 140° are Eu–Br–Eu at 6.25 Å (141°).", "This is the lowest state found from six collinear starts. The list's distances and energies, per Eu, are from rougher runs with fewer k-points, on the structure relaxed from parallel spins. With the full k-points, and relaxed only where that promised a gain, the best other state lies within 0.1 meV per Eu of it. In the rougher runs, an opposed order at +0.4 meV per Eu has a gap in r²SCAN+rVV10 that is 0.05 eV wider than parallel spins'. The list leaves out further states, from +0.7 up."]}}